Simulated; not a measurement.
{"formula": "TlHg2AlCl4", "space_group": "P1", "property": "orbital make-up of the electronic states", "method": {"name": "r²SCAN+rVV10, with Löwdin's projections of the states", "program": "our DFT code", "known_error": "In our tests on 61 crystals, our DFT code and VASP agreed within 0.05 eV on a centre and 1 point on a share nine times in ten, but another choice of orbitals often changes a share by 10 to 60% of itself, and typically moves a centre by 0.1 eV, or by 0.3 for an early metal's d and 0.7 for a metal's p."}, "notes": ["Our DFT code projects the states on free atoms' orbitals, made orthogonal by Löwdin's method, and our own script averages over energy, so counts and shares are approximate.", "A shell's centre is the mean energy of the middle 80% of its filled states, over all its element's atoms, and its marks are the means around their 10% and 90% points. Its count includes its share of the bonds, so a formally empty shell has one too.", "Energies are from the valence-band top, and states are counted down to −17 eV. A shell may have gaps between its marks, so its centre is a mean and needn't be a level. Weight in a distant band can pull a mark far out, and the centre too.", "The shares of the highest filled and the lowest empty state are means over any states that are degenerate with them. Those within 0.3 eV can differ, since a flatter band nearby can outweigh that state.", "These states are calculated without spin–orbit coupling, which would split Hg 5d and Tl 6p.", "The remaining notes are on the crystal's structure and ground state.", "Without spin–orbit coupling, the gap in r²SCAN+rVV10 of a halide of Tl or Pb is typically about 10% too narrow.", "With spin–orbit coupling a gap in r²SCAN+rVV10 is usually too narrow, so it needn't be nearer the real one than the gap without."], "caution": "Some of these results are doubtful; see the notes after them.", "values": {"filled_shells": {"Tl 6s": {"electrons_per_atom": 2.0, "centre_eV": -5.07, "lower_mark_eV": -6.7, "upper_mark_eV": -2.5}, "Tl 6p": {"electrons_per_atom": 0.9, "centre_eV": null, "lower_mark_eV": null, "upper_mark_eV": -0.9}, "Hg 5d": {"electrons_per_atom": 10.0, "centre_eV": -5.67, "lower_mark_eV": -6.1, "upper_mark_eV": -5.2}, "Al 3p": {"electrons_per_atom": 1.5, "centre_eV": null, "lower_mark_eV": null, "upper_mark_eV": -4.4}, "Cl 3p": {"electrons_per_atom": 5.5, "centre_eV": -4.0, "lower_mark_eV": -6.0, "upper_mark_eV": -2.9}}, "shares_within_0.3_eV_of_the_valence_band_top_percent": {"Tl 6p": 8, "Cl 3p": 5, "Tl 6s": 4, "Hg 5d": 1, "Al 3p": 1, "the rest": 81}, "shares_within_0.3_eV_of_the_conduction_band_bottom_percent": {"Tl 6p": 59, "Cl 3p": 3, "Al 3p": 3, "Hg 5d": 1, "the rest": 34}, "shares_of_the_highest_filled_state_percent": {"Tl 6s": 5, "Tl 6p": 3, "Cl 3p": 3, "Hg 5d": 1, "the rest": 88}, "shares_of_the_lowest_empty_state_percent": {"Tl 6p": 61, "Cl 3p": 3, "Al 3p": 2, "Hg 5d": 1, "the rest": 34}}, "structure": {"cell": {"a": 5.91, "b": 6.507, "c": 6.348, "alpha": 96.42, "beta": 95.95, "gamma": 108.6}, "sites": [["Tl", "1a", 0, 0, 0], ["Hg", "1a", 0.3062, 0.509, 0.1478], ["Hg", "1a", 0.8594, 0.6277, 0.3089], ["Al", "1a", 0.4838, 0.1145, 0.5719], ["Cl", "1a", 0.5595, 0.0733, 0.2469], ["Cl", "1a", 0.449, -0.1825, 0.7024], ["Cl", "1a", 0.7521, 0.3849, 0.7746], ["Cl", "1a", 1.1479, 0.1777, 0.5518]], "relaxed_in": "r²SCAN+rVV10", "starting_structure": "a calculated one from the Alexandria database"}, "ground_state": {"method": "r²SCAN+rVV10", "program": "our DFT code", "energy_above_hull_meV_per_atom": 74, "magnetic_order": "none"}, "notes_on_the_results": {"notes": ["Part of Tl 6p lies far down, among the s bands, which pull its lower mark down to −12.9 eV, and can pull its centre too, which comes out at −4.21 eV, so neither is given as a value.", "Part of Al 3p lies far down, among the s bands, which pull its lower mark down to −16.4 eV, and can pull its centre too, which comes out at −9.70 eV, so neither is given as a value.", "The rest of the states lies in shells that aren't named, such as most elements' outer s, or in no orbital, as between the atoms. At the valence-band top it is so large that the named shells are a poor description. Most metals' empty p shells aren't projected on, so their neighbours' counts and shares take in part of that weight.", "The remaining notes are on the crystal's structure and ground state.", "The crystal's relaxation moved far from the starting structure."]}, "run_times": {"this_property": ["Our DFT code, r²SCAN+rVV10 single point with density of states (8 atoms, 80 k-points, 810-point k-mesh for the density of states): 70 s on 16 vCPUs (Intel Xeon)."]}}